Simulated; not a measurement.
{"material": "amorphous Sr₀.₇Ti₀.₃O₁.₃ on 3C-SiC", "family": "amorphous insulators on silicon, germanium and other cubic channels", "design": {"channel": "3C-SiC", "host": "Sr", "guest": "Ti", "share": 0.3, "nitrogen": 0}, "what": "one periodic stack of amorphous Sr₀.₇Ti₀.₃O₁.₃ and 3C-SiC(001), with two interfaces", "formula": "Sr25Ti11C60O67Si70", "method": "A stack is periodic, with two abrupt interfaces on 3C-SiC(001), and has no native oxide, interlayer, hydrogen or fixed charge. Both of the channel's faces end in Si. The insulator has just enough extra anions to take the electrons of the faces' cut bonds. The insulator was melted and quenched between the faces by the learned potential PET-MAD, with every mass set to 25 u, under restraints that keep the channel whole, its back bonds free of anions, the anions apart and the film unpolarised. Then r²SCAN relaxed it for up to about eight steps at one k-point, with the channel's inner planes held, and lined up the two sides by the potentials at their atoms. The insulator's edges are medians over 6 cells of the glass alone, which PET-MAD quenched and r²SCAN relaxed. They are from PBE0 with 1/ε∞ of exact exchange, in one snapshot of PET-MAD's zero-point and 300 K vibrations. The channel's edges are HSE06's at r²SCAN's lattice, with the valence edge raised as spin–orbit coupling raises r²SCAN's. The code is our DFT code, but for the channel's lattice and spin–orbit shift and the glass's ε∞, which are VASP's.", "check_against_measurements": {"summary": "This method failed its check, against internal photoemission from one group on 12 channels and photoemission from seven groups on silicon. Between channels, a change in the insulator's conduction edge over the channel's valence edge was 0.68 eV off (root mean square), where 0.5 was allowed and predicting no change gives 0.70. A change of insulator was 0.69 eV off for electrons, against 0.64, and 0.87 for holes, against 0.92. Without silica, both were about twice as far off as predicting no change. Against internal photoemission, the conduction edges of insulators other than silica lay 0.5 eV too low on silicon, on average, and 0.5 eV too high on germanium. Barriers for holes were 0.7 eV too high on average, and Al₂O₃'s and HfO₂'s on silicon 0.9 to 2.3 eV too high. Nine of the alloy channels weren't compared, SiGe among them. The channel's gap, which the barrier for electrons subtracts, is unchecked, as are the density, the permittivity and the bonds.", "properties": {}}, "caveats": ["The potential feels no long-range field, and it sets where the ions near the interface end up, and so the interface's dipole. Melting eight pairs again in r²SCAN moved their mean barriers by up to 0.7 eV, and the standard errors leave that out.", "A stack has a gap if r²SCAN gives it over 0.3 eV at its one k-point. The others are averaged in, and the mean is unsound if they are the majority.", "By our own rule, a cell is partly crystallised if its cations' strongest Bragg peak is over half a perfect crystal's. Glassy ones have 0.15 to 0.4 of it, and some lie between.", "The hybrid's gaps of these glasses can miss those of real films by about 2 eV either way. Silica's is 9.9 eV against a measured 8.9 (Afanas'ev and Stesmans, 2000)."], "this_stack": {"electron_barrier_ev": 2.51, "hole_barrier_ev": 0.723, "r2scan_gap_at_one_k_point_ev": 1.961}, "mean_of_all_stacks": {"electron_barrier_ev": 2.856, "hole_barrier_ev": 0.379, "percent_with_a_gap": 100.0}, "partly_crystallised": false, "strongest_bragg_peak_of_the_cations": 0.331, "mean_atom_of_the_channel_faces": {"bonds_to_insulator_anions": 2.15, "bonds_to_insulator_cations": 0.0, "bonds_along_the_face": 0.0, "share_with_under_four_bonds": 0.0}, "largest_force_left_ev_angstrom": 0.085, "quench_ps": 13.8, "structure_from_learned_potential": {"lattice_angstrom": [[8.708, 4.354, 0.0], [-4.354, 8.708, 0.0], [0.0, 0.0, 33.432]], "sites_fractional": [["Si", 0.0338, 0.0073, 0.3991], ["Si", 0.3181, 0.1071, 0.3847], ["Si", 0.203, 0.4025, 0.3858], ["Si", 0.4846, 0.4953, 0.3846], ["Si", 0.4019, 0.8011, 0.3838], ["Si", 0.6749, 0.9032, 0.3941], ["Si", 0.5973, 0.1996, 0.3855], ["Si", 0.8909, 0.3098, 0.4033], ["Si", 0.7655, 0.5983, 0.3947], ["Si", 0.1233, 0.7031, 0.3947], ["C", 0.2551, 0.2531, 0.3553], ["C", 0.3536, 0.953, 0.3546], ["C", 0.4463, 0.6486, 0.3545], ["C", 0.5459, 0.3489, 0.3551], ["C", 0.6459, 0.0466, 0.3569], ["C", 0.7428, 0.7536, 0.3615], ["C", 0.8454, 0.4536, 0.3636], ["C", 0.9526, 0.1512, 0.3661], ["C", 0.0545, 0.8515, 0.363], ["C", 0.151, 0.5561, 0.3581], ["Si", 0.0961, 0.1999, 0.327], ["Si", 0.1974, 0.9003, 0.3253], ["Si", 0.2964, 0.6005, 0.3235], ["Si", 0.4003, 0.3002, 0.3226], ["Si", 0.5028, 0.0002, 0.3231], ["Si", 0.6015, 0.701, 0.3247], ["Si", 0.7029, 0.4007, 0.326], ["Si", 0.8045, 0.0988, 0.3283], ["Si", 0.8998, 0.8014, 0.3287], ["Si", 0.9952, 0.5023, 0.3276], ["C", 0.15, 0.05, 0.293], ["C", 0.45, 0.15, 0.293], ["C", 0.35, 0.45, 0.293], ["C", 0.65, 0.55, 0.293], ["C", 0.55, 0.85, 0.293], ["C", 0.85, 0.95, 0.293], ["C", 0.75, 0.25, 0.293], ["C", 0.05, 0.35, 0.293], ["C", 0.95, 0.65, 0.293], ["C", 0.25, 0.75, 0.293], ["Si", 0.0, 0.0, 0.2605], ["Si", 0.3, 0.1, 0.2605], ["Si", 0.2, 0.4, 0.2605], ["Si", 0.5, 0.5, 0.2605], ["Si", 0.4, 0.8, 0.2605], ["Si", 0.7, 0.9, 0.2605], ["Si", 0.6, 0.2, 0.2605], ["Si", 0.9, 0.3, 0.2605], ["Si", 0.8, 0.6, 0.2605], ["Si", 0.1, 0.7, 0.2605], ["C", 0.25, 0.25, 0.2279], ["C", 0.35, 0.95, 0.2279], ["C", 0.45, 0.65, 0.2279], ["C", 0.55, 0.35, 0.2279], ["C", 0.65, 0.05, 0.2279], ["C", 0.75, 0.75, 0.2279], ["C", 0.85, 0.45, 0.2279], ["C", 0.95, 0.15, 0.2279], ["C", 0.05, 0.85, 0.2279], ["C", 0.15, 0.55, 0.2279], ["Si", 0.1, 0.2, 0.1954], ["Si", 0.2, 0.9, 0.1954], ["Si", 0.3, 0.6, 0.1954], ["Si", 0.4, 0.3, 0.1954], ["Si", 0.5, 1.0, 0.1954], ["Si", 0.6, 0.7, 0.1954], ["Si", 0.7, 0.4, 0.1954], ["Si", 0.8, 0.1, 0.1954], ["Si", 0.9, 0.8, 0.1954], ["Si", 1.0, 0.5, 0.1954], ["C", 0.15, 0.05, 0.1628], ["C", 0.45, 0.15, 0.1628], ["C", 0.35, 0.45, 0.1628], ["C", 0.65, 0.55, 0.1628], ["C", 0.55, 0.85, 0.1628], ["C", 0.85, 0.95, 0.1628], ["C", 0.75, 0.25, 0.1628], ["C", 0.05, 0.35, 0.1628], ["C", 0.95, 0.65, 0.1628], ["C", 0.25, 0.75, 0.1628], ["Si", 0.0, 0.0, 0.1302], ["Si", 0.3, 0.1, 0.1302], ["Si", 0.2, 0.4, 0.1302], ["Si", 0.5, 0.5, 0.1302], ["Si", 0.4, 0.8, 0.1302], ["Si", 0.7, 0.9, 0.1302], ["Si", 0.6, 0.2, 0.1302], ["Si", 0.9, 0.3, 0.1302], ["Si", 0.8, 0.6, 0.1302], ["Si", 0.1, 0.7, 0.1302], ["C", 0.25, 0.25, 0.0977], ["C", 0.35, 0.95, 0.0977], ["C", 0.45, 0.65, 0.0977], ["C", 0.55, 0.35, 0.0977], ["C", 0.65, 0.05, 0.0977], ["C", 0.75, 0.75, 0.0977], ["C", 0.85, 0.45, 0.0977], ["C", 0.95, 0.15, 0.0977], ["C", 0.05, 0.85, 0.0977], ["C", 0.15, 0.55, 0.0977], ["Si", 0.1014, 0.2033, 0.0647], ["Si", 0.1995, 0.8992, 0.0661], ["Si", 0.3002, 0.598, 0.0652], ["Si", 0.4001, 0.3006, 0.0653], ["Si", 0.4999, 0.9998, 0.0663], ["Si", 0.5986, 0.6948, 0.0647], ["Si", 0.6976, 0.4008, 0.0644], ["Si", 0.801, 0.1007, 0.0663], ["Si", 0.8996, 0.7994, 0.0661], ["Si", 0.0024, 0.4987, 0.0645], ["C", 0.149, 0.0484, 0.0336], ["C", 0.4514, 0.1475, 0.033], ["C", 0.3503, 0.4489, 0.0331], ["C", 0.6421, 0.5462, 0.0292], ["C", 0.5489, 0.8491, 0.034], ["C", 0.8513, 0.9506, 0.0336], ["C", 0.7535, 0.2483, 0.0331], ["C", 0.0579, 0.3525, 0.0296], ["C", 0.9461, 0.6509, 0.0328], ["C", 0.2484, 0.7508, 0.0328], ["Si", 0.9998, 0.0034, 0.0018], ["Si", 0.2997, 0.0929, 0.0029], ["Si", 0.222, 0.4044, 0.9936], ["Si", 0.4781, 0.4875, 0.9925], ["Si", 0.4, 0.8021, 0.002], ["Si", 0.6995, 0.8984, 0.0047], ["Si", 0.6049, 0.194, 0.0019], ["Si", 0.9028, 0.3011, 0.0018], ["Si", 0.7972, 0.5958, 0.0014], ["Si", 0.0942, 0.7061, 0.002], ["O", 0.6121, 0.4514, 0.5801], ["Sr", 0.708, 0.4591, 0.6571], ["Sr", 0.3679, 0.2051, 0.9042], ["O", 0.624, 0.7867, 0.5238], ["O", 0.9045, 0.1924, 0.7497], ["O", 0.5263, 0.8435, 0.413], ["Sr", 0.4108, 0.4532, 0.7359], ["O", 0.609, 0.4901, 0.7968], ["O", 0.8515, 0.4482, 0.9774], ["Ti", 0.6367, 0.4812, 0.8474], ["O", 0.0432, 0.9488, 0.6249], ["O", 0.2209, 0.9126, 0.5495], ["O", 0.3472, 0.4491, 0.4113], ["O", 0.331, 0.3251, 0.5529], ["Sr", 0.7732, 0.6789, 0.5744], ["O", 0.5627, 0.3319, 0.9763], ["O", 0.9773, 0.7725, 0.8786], ["Ti", 0.9817, 0.515, 0.4694], ["Sr", 0.2333, 0.0291, 0.6629], ["O", 0.7607, 0.7114, 0.6436], ["Sr", 0.305, 0.3129, 0.476], ["O", 0.5524, 0.0146, 0.8879], ["Sr", 0.47, 0.8185, 0.8242], ["O", 0.1936, 0.4134, 0.8693], ["O", 0.2, 0.5826, 0.7025], ["O", 0.3041, 0.5811, 0.7961], ["O", 0.7505, 0.7535, 0.9781], ["O", 0.6216, 0.1485, 0.5584], ["Sr", 0.329, 0.6048, 0.6378], ["Ti", 0.251, 0.1364, 0.556], ["O", 0.1516, 0.085, 0.8879], ["O", 0.0742, 0.9528, 0.8127], ["O", 0.7364, 0.9623, 0.4342], ["O", 0.9116, 0.6846, 0.7923], ["O", 0.141, 0.421, 0.6362], ["O", 0.5451, 0.3416, 0.5003], ["O", 0.7011, 0.6881, 0.8579], ["O", 0.9486, 0.151, 0.9772], ["O", 0.07, 0.6604, 0.4383], ["O", 0.3504, 0.9489, 0.9786], ["Sr", 0.6047, 0.101, 0.4835], ["Sr", 0.5806, 0.8052, 0.6829], ["O", 0.0794, 0.3555, 0.4143], ["Sr", 0.2695, 0.6207, 0.9101], ["O", 0.0014, 0.9596, 0.4438], ["Sr", 0.4732, 0.918, 0.5736], ["Sr", 0.2238, 0.9032, 0.4765], ["O", 0.8521, 0.4671, 0.8487], ["O", 0.2681, 0.8208, 0.8666], ["O", 0.3649, 0.9303, 0.7656], ["Ti", 0.1143, 0.921, 0.8635], ["Ti", 0.323, 0.4424, 0.8298], ["O", 0.3477, 0.4429, 0.9578], ["Sr", 0.1775, 0.7622, 0.7613], ["Sr", 0.8501, 0.8304, 0.4848], ["O", 0.0457, 0.8553, 0.978], ["Sr", 0.5103, 0.1216, 0.7613], ["O", 0.4485, 0.6674, 0.9751], ["Sr", 0.9836, 0.7415, 0.6697], ["Sr", 0.8318, 0.4356, 0.7638], ["O", 0.6508, 0.0148, 0.8099], ["Sr", 0.8651, 0.107, 0.5932], ["Ti", 0.6675, 0.1086, 0.8565], ["Sr", 0.9856, 0.2709, 0.8868], ["O", 0.8165, 0.2141, 0.6559], ["O", 0.0757, 0.677, 0.5961], ["O", 0.876, 0.3686, 0.4506], ["O", 0.3935, 0.8426, 0.6392], ["O", 0.3488, 0.2876, 0.8012], ["O", 0.2167, 0.282, 0.7107], ["O", 0.9138, 0.8862, 0.5534], ["Sr", 0.095, 0.4425, 0.5652], ["O", 0.2735, 0.7633, 0.4124], ["O", 0.6546, 0.0415, 0.9789], ["Ti", 0.1092, 0.4236, 0.688], ["O", 0.8361, 0.075, 0.8765], ["O", 0.1327, 0.4632, 0.4945], ["O", 0.6228, 0.2936, 0.8614], ["O", 0.5115, 0.5698, 0.6836], ["Ti", 0.0732, 0.8534, 0.5797], ["Ti", 0.5276, 0.3127, 0.5543], ["O", 0.248, 0.2259, 0.9762], ["O", 0.6936, 0.0101, 0.7174], ["O", 0.8205, 0.6404, 0.4378], ["O", 0.4553, 0.155, 0.4124], ["O", 0.195, 0.0662, 0.4146], ["O", 0.9302, 0.4797, 0.6995], ["O", 0.1368, 0.5684, 0.9756], ["O", 0.4586, 0.5196, 0.8666], ["O", 0.8877, 0.5738, 0.5134], ["Sr", 0.6443, 0.5608, 0.4878], ["O", 0.3353, 0.1072, 0.6013], ["Ti", 0.882, 0.6545, 0.8435], ["Ti", 0.7791, 0.1745, 0.7074], ["Sr", 0.7582, 0.8679, 0.9095], ["O", 0.6111, 0.5404, 0.413], ["O", 0.3516, 0.0915, 0.506], ["O", 0.6503, 0.3026, 0.7224], ["Sr", 0.8625, 0.941, 0.7709], ["Sr", 0.153, 0.1226, 0.763], ["O", 0.0567, 0.9193, 0.72], ["O", 0.0742, 0.1899, 0.5593], ["O", 0.725, 0.2407, 0.4128]]}, "structure_after_r2scan": {"lattice_angstrom": [[8.708, 4.354, 0.0], [-4.354, 8.708, 0.0], [0.0, 0.0, 33.432]], "sites_fractional": [["Si", 0.0335, 0.0049, 0.3994], ["Si", 0.3173, 0.1057, 0.3847], ["Si", 0.2051, 0.4027, 0.3858], ["Si", 0.4866, 0.4959, 0.3848], ["Si", 0.4039, 0.8021, 0.3836], ["Si", 0.6786, 0.9006, 0.393], ["Si", 0.5969, 0.1988, 0.3852], ["Si", 0.891, 0.3071, 0.4028], ["Si", 0.7689, 0.5957, 0.3938], ["Si", 0.1254, 0.7019, 0.3949], ["C", 0.2555, 0.2526, 0.3553], ["C", 0.354, 0.953, 0.3542], ["C", 0.4473, 0.6487, 0.3545], ["C", 0.546, 0.349, 0.355], ["C", 0.6464, 0.0459, 0.3567], ["C", 0.7443, 0.7516, 0.3609], ["C", 0.846, 0.4515, 0.3629], ["C", 0.9529, 0.1495, 0.3662], ["C", 0.0548, 0.8498, 0.363], ["C", 0.1523, 0.5559, 0.358], ["Si", 0.0963, 0.1993, 0.3275], ["Si", 0.1976, 0.8999, 0.3256], ["Si", 0.2972, 0.6008, 0.3237], ["Si", 0.4004, 0.3003, 0.3229], ["Si", 0.503, 0.0002, 0.3232], ["Si", 0.6019, 0.7006, 0.3248], ["Si", 0.7031, 0.4003, 0.3261], ["Si", 0.8049, 0.0986, 0.3285], ["Si", 0.9006, 0.8007, 0.3287], ["Si", 0.9958, 0.5017, 0.3278], ["C", 0.15, 0.05, 0.293], ["C", 0.45, 0.15, 0.293], ["C", 0.35, 0.45, 0.293], ["C", 0.65, 0.55, 0.293], ["C", 0.55, 0.85, 0.293], ["C", 0.85, 0.95, 0.293], ["C", 0.75, 0.25, 0.293], ["C", 0.05, 0.35, 0.293], ["C", 0.95, 0.65, 0.293], ["C", 0.25, 0.75, 0.293], ["Si", 0.0, 0.0, 0.2605], ["Si", 0.3, 0.1, 0.2605], ["Si", 0.2, 0.4, 0.2605], ["Si", 0.5, 0.5, 0.2605], ["Si", 0.4, 0.8, 0.2605], ["Si", 0.7, 0.9, 0.2605], ["Si", 0.6, 0.2, 0.2605], ["Si", 0.9, 0.3, 0.2605], ["Si", 0.8, 0.6, 0.2605], ["Si", 0.1, 0.7, 0.2605], ["C", 0.25, 0.25, 0.2279], ["C", 0.35, 0.95, 0.2279], ["C", 0.45, 0.65, 0.2279], ["C", 0.55, 0.35, 0.2279], ["C", 0.65, 0.05, 0.2279], ["C", 0.75, 0.75, 0.2279], ["C", 0.85, 0.45, 0.2279], ["C", 0.95, 0.15, 0.2279], ["C", 0.05, 0.85, 0.2279], ["C", 0.15, 0.55, 0.2279], ["Si", 0.1, 0.2, 0.1954], ["Si", 0.2, 0.9, 0.1954], ["Si", 0.3, 0.6, 0.1954], ["Si", 0.4, 0.3, 0.1954], ["Si", 0.5, 1.0, 0.1954], ["Si", 0.6, 0.7, 0.1954], ["Si", 0.7, 0.4, 0.1954], ["Si", 0.8, 0.1, 0.1954], ["Si", 0.9, 0.8, 0.1954], ["Si", 1.0, 0.5, 0.1954], ["C", 0.15, 0.05, 0.1628], ["C", 0.45, 0.15, 0.1628], ["C", 0.35, 0.45, 0.1628], ["C", 0.65, 0.55, 0.1628], ["C", 0.55, 0.85, 0.1628], ["C", 0.85, 0.95, 0.1628], ["C", 0.75, 0.25, 0.1628], ["C", 0.05, 0.35, 0.1628], ["C", 0.95, 0.65, 0.1628], ["C", 0.25, 0.75, 0.1628], ["Si", 0.0, 0.0, 0.1302], ["Si", 0.3, 0.1, 0.1302], ["Si", 0.2, 0.4, 0.1302], ["Si", 0.5, 0.5, 0.1302], ["Si", 0.4, 0.8, 0.1302], ["Si", 0.7, 0.9, 0.1302], ["Si", 0.6, 0.2, 0.1302], ["Si", 0.9, 0.3, 0.1302], ["Si", 0.8, 0.6, 0.1302], ["Si", 0.1, 0.7, 0.1302], ["C", 0.25, 0.25, 0.0977], ["C", 0.35, 0.95, 0.0977], ["C", 0.45, 0.65, 0.0977], ["C", 0.55, 0.35, 0.0977], ["C", 0.65, 0.05, 0.0977], ["C", 0.75, 0.75, 0.0977], ["C", 0.85, 0.45, 0.0977], ["C", 0.95, 0.15, 0.0977], ["C", 0.05, 0.85, 0.0977], ["C", 0.15, 0.55, 0.0977], ["Si", 0.1013, 0.2027, 0.0643], ["Si", 0.1995, 0.8987, 0.0656], ["Si", 0.3002, 0.5983, 0.0648], ["Si", 0.3998, 0.3011, 0.0652], ["Si", 0.4999, 0.0, 0.0658], ["Si", 0.5985, 0.6959, 0.0644], ["Si", 0.6979, 0.4008, 0.0643], ["Si", 0.801, 0.1004, 0.0659], ["Si", 0.8998, 0.7995, 0.0656], ["Si", 0.0028, 0.4986, 0.0641], ["C", 0.1486, 0.0475, 0.0332], ["C", 0.4506, 0.1485, 0.033], ["C", 0.3501, 0.4491, 0.0335], ["C", 0.6426, 0.5468, 0.0298], ["C", 0.5487, 0.8501, 0.0334], ["C", 0.8504, 0.9507, 0.033], ["C", 0.7538, 0.248, 0.033], ["C", 0.0578, 0.3519, 0.0294], ["C", 0.9477, 0.6509, 0.0325], ["C", 0.2486, 0.7509, 0.0321], ["Si", 0.9994, 0.0021, 0.0013], ["Si", 0.2992, 0.0941, 0.0025], ["Si", 0.2234, 0.4043, 0.9934], ["Si", 0.4787, 0.4882, 0.993], ["Si", 0.4005, 0.8018, 0.001], ["Si", 0.6983, 0.9002, 0.0034], ["Si", 0.6045, 0.1957, 0.0021], ["Si", 0.9024, 0.3015, 0.0015], ["Si", 0.7972, 0.5954, 0.0021], ["Si", 0.0955, 0.7042, 0.0008], ["O", 0.6422, 0.42, 0.5787], ["Sr", 0.7335, 0.4173, 0.6554], ["Sr", 0.3881, 0.1221, 0.903], ["O", 0.6459, 0.7543, 0.525], ["O", 0.925, 0.1458, 0.747], ["O", 0.5294, 0.8453, 0.4122], ["Sr", 0.4341, 0.3943, 0.7333], ["O", 0.628, 0.4322, 0.7957], ["O", 0.8505, 0.4494, 0.9777], ["Ti", 0.6548, 0.4275, 0.8466], ["O", 0.0651, 0.9159, 0.6238], ["O", 0.2481, 0.8865, 0.5497], ["O", 0.3492, 0.4478, 0.4112], ["O", 0.3529, 0.3017, 0.5528], ["Sr", 0.7989, 0.6504, 0.5745], ["O", 0.5654, 0.3347, 0.977], ["O", 0.0133, 0.7119, 0.8749], ["Ti", 0.0003, 0.4991, 0.4675], ["Sr", 0.2586, 0.9935, 0.661], ["O", 0.7845, 0.6688, 0.6449], ["Sr", 0.3271, 0.2972, 0.4758], ["O", 0.5806, 0.9504, 0.8847], ["Sr", 0.5204, 0.7631, 0.8263], ["O", 0.2315, 0.3347, 0.8703], ["O", 0.2253, 0.5382, 0.7], ["O", 0.2886, 0.493, 0.7943], ["O", 0.7505, 0.752, 0.9782], ["O", 0.642, 0.118, 0.5561], ["Sr", 0.3531, 0.5612, 0.6357], ["Ti", 0.2752, 0.1104, 0.5555], ["O", 0.1702, 0.0198, 0.8881], ["O", 0.1038, 0.9064, 0.809], ["O", 0.7471, 0.9524, 0.4328], ["O", 0.9221, 0.6325, 0.7903], ["O", 0.1564, 0.3852, 0.6338], ["O", 0.5641, 0.3147, 0.5002], ["O", 0.7302, 0.6309, 0.8578], ["O", 0.9497, 0.1507, 0.9765], ["O", 0.0798, 0.6562, 0.4392], ["O", 0.352, 0.951, 0.9775], ["Sr", 0.6113, 0.0762, 0.4826], ["Sr", 0.5953, 0.7543, 0.6863], ["O", 0.0779, 0.3589, 0.4133], ["Sr", 0.276, 0.5706, 0.9025], ["O", 0.0047, 0.9532, 0.4438], ["Sr", 0.4958, 0.8839, 0.5748], ["Sr", 0.2202, 0.8921, 0.4772], ["O", 0.8765, 0.4073, 0.846], ["O", 0.3002, 0.7724, 0.8602], ["O", 0.4406, 0.8328, 0.7611], ["Ti", 0.1421, 0.8643, 0.8593], ["Ti", 0.3487, 0.3698, 0.8281], ["O", 0.3502, 0.4425, 0.9589], ["Sr", 0.2253, 0.7132, 0.7587], ["Sr", 0.8576, 0.8122, 0.4839], ["O", 0.043, 0.8537, 0.9772], ["Sr", 0.5377, 0.0544, 0.7594], ["O", 0.4515, 0.6662, 0.9754], ["Sr", 0.0121, 0.7026, 0.6682], ["Sr", 0.852, 0.3841, 0.7623], ["O", 0.6899, 0.9713, 0.8089], ["Sr", 0.8889, 0.0743, 0.5902], ["Ti", 0.6927, 0.06, 0.8564], ["Sr", 0.0163, 0.2136, 0.8899], ["O", 0.8356, 0.171, 0.6536], ["O", 0.0989, 0.645, 0.5947], ["O", 0.8799, 0.3575, 0.4511], ["O", 0.416, 0.8015, 0.6392], ["O", 0.3756, 0.2147, 0.7988], ["O", 0.2376, 0.2364, 0.7071], ["O", 0.943, 0.8565, 0.551], ["Sr", 0.1127, 0.4139, 0.5629], ["O", 0.2753, 0.7647, 0.4119], ["O", 0.6516, 0.045, 0.9785], ["Ti", 0.1307, 0.3823, 0.6858], ["O", 0.8582, 0.03, 0.8783], ["O", 0.1506, 0.4437, 0.4923], ["O", 0.63, 0.2409, 0.8623], ["O", 0.5324, 0.5165, 0.6818], ["Ti", 0.0992, 0.8222, 0.5787], ["Ti", 0.5501, 0.2839, 0.5542], ["O", 0.2465, 0.2243, 0.975], ["O", 0.724, 0.9589, 0.7146], ["O", 0.8326, 0.6284, 0.4363], ["O", 0.4553, 0.1536, 0.412], ["O", 0.1937, 0.0659, 0.4144], ["O", 0.9529, 0.4349, 0.6989], ["O", 0.1372, 0.5662, 0.9745], ["O", 0.4782, 0.4814, 0.8612], ["O", 0.9093, 0.5555, 0.5121], ["Sr", 0.6702, 0.5285, 0.4878], ["O", 0.3635, 0.0795, 0.6005], ["Ti", 0.9074, 0.594, 0.8412], ["Ti", 0.7989, 0.1272, 0.7047], ["Sr", 0.799, 0.8143, 0.9077], ["O", 0.6145, 0.5403, 0.4127], ["O", 0.3632, 0.0727, 0.504], ["O", 0.6673, 0.2491, 0.7208], ["Sr", 0.8933, 0.8863, 0.7666], ["Sr", 0.1634, 0.0899, 0.7604], ["O", 0.0997, 0.8767, 0.7194], ["O", 0.0976, 0.1612, 0.5572], ["O", 0.7255, 0.2391, 0.412]]}, "definitions": "The barrier for holes is the channel's valence edge less the insulator's, and that for electrons is the insulator's conduction edge less the channel's. By our own rule, the glass's valence edge passes over one filled level for every 20 anions, which in oxides usually puts it 0.2 to 0.7 eV under the highest, and with nitrogen can put it further. Its conduction edge passes over up to as many empty levels that are spread over fewer than ten atoms.", "run_times": ["r²SCAN and HSE06 on the channel's crystal in our DFT code (8 atoms): 9 s on 16 vCPUs (AMD EPYC).", "melt, quench and vibrations of the glass with PET-MAD, 6 runs (101 atoms): 1,499 to 1,997 s each on 4 vCPUs (AMD EPYC).", "r²SCAN relaxation of the glass in our DFT code, 6 runs (101 atoms): 167 to 757 s each on 16 vCPUs (AMD EPYC, Intel Xeon).", "levels of the glass in our DFT code, once with HSE06 and twice with dielectric-dependent PBE0, 6 runs (101 atoms): 287 to 1,269 s each on 16 vCPUs (AMD EPYC, Intel Xeon).", "melt and quench of the insulator on the channel with PET-MAD, 10 runs (233 atoms): 551 to 1,121 s each on 16 vCPUs (AMD EPYC, Intel Xeon).", "r²SCAN relaxation of the stack in our DFT code, 10 runs (233 atoms): 143 to 611 s each on 16 vCPUs (AMD EPYC, Intel Xeon)."]}